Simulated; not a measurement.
{"formula": "Cs2MnAuSe4", "space_group": "Amm2", "property": "refractive index and optical absorption", "method": {"name": "r²SCAN+rVV10 by independent particles, moved to HSE06's gap, without excitons, local fields, phonons or spin–orbit coupling", "program": "dft", "known_error": "We have no test on magnets, and in our tests on 54 other crystals with direct gaps over 1.2 eV, it missed the refractive index measured below the gap by 3% on average."}, "notes": ["In a magnet one shift for all transitions is crude, and those within an ion's own shell, which colour many such crystals, are missing. If p, d or f levels of Au form a band edge, spin–orbit coupling mixes them, which can brighten a weak or forbidden transition, though not one that parity forbids, and can shrink the spread between polarisations.", "The onsets share the error of HSE06's gap. In our tests on 44 magnetic insulators of 3d metals, HSE06 missed the measured gap, mostly an edge of absorption, by 0.7 eV on average, and was usually too wide.", "The remaining notes are on the crystal's structure and ground state.", "Without a U, the gap in r²SCAN+rVV10 of a compound with moments on an open d shell can be several times too narrow.", "r²SCAN+rVV10 can choose the wrong magnetic order, or give one to a crystal that really has none."], "caution": "Some of these results are doubtful; see the notes after them.", "values": {"refractive_index_at_long_wavelengths": 2.23, "electronic_permittivity": 4.99, "refractive_index_at_589_nm": 2.63, "refractive_index_at_589_nm_by_polarisation": {"along a": 3.34, "along b": 1.81, "along c": 2.5}, "birefringence_at_long_wavelengths": 0.873, "birefringence_at_589_nm": 1.529, "abbe_number": null, "onset_of_direct_absorption_at_1_per_μm_eV": 2.38, "onset_above_band_gap_eV": 0.55, "onset_of_direct_absorption_at_10_per_μm_eV": 2.58, "direct_absorption_at_589_nm_per_μm": 0.21, "efficiency_of_an_ideal_solar_cell_0.5_μm_thick_by_direct_absorption_percent": 14.0}, "structure": {"cell": {"a": 7.185, "b": 6.25, "c": 14.577}, "sites": [["Cs", "2a", 0, 0, 0], ["Cs", "2b", 0.5, 0, 0.3425], ["Mn", "2a", 0, 0, 0.6764], ["Au", "2b", 0.5, 0, 0.6725], ["Se", "4c", 0.2413, 0, 0.5596], ["Se", "4c", 0.2471, 0, 0.7888]], "relaxed_in": "r²SCAN+rVV10", "starting_structure": "a calculated one from the Open Quantum Materials Database"}, "ground_state": {"method": "r²SCAN+rVV10", "program": "dft", "energy_above_hull_meV_per_atom": 109, "magnetic_order": "antiferromagnetic"}, "notes_on_the_results": {"notes": ["Every transition is moved up by 0.53 eV, which makes the least direct gap 1.83 eV, as in HSE06. That is also its band gap.", "The transition across r²SCAN+rVV10's least direct gap is forbidden or nearly so: its Kane energy 2|p|²/m is under 0.01 eV. The first transition at that point whose mean Kane energy is 1 eV or more lies 0.79 eV higher.", "Direct absorption that is under 1 per μm, but can still matter in a thick piece, begins at the least direct gap of 1.83 eV.", "Some polarisation reaches 1 per μm at 2.18 eV, and at 2.49 eV all of them do, a spread of 0.31 eV. By axis, it is first reached at 2.18 eV along a, 2.49 eV along b and 2.39 eV along c. In between, the strongest absorption falls back to 1.1 per μm, at 2.31 eV.", "Up to 9 eV, the mean ε₂, smoothed by 0.1 eV, has 5 peaks, of which the lowest in energy and the most prominent are 7.4 at 2.8 eV, 8.7 at 3.3 eV, 4.2 at 4.9 eV and 3.9 at 7.5 eV.", "Light of 589 nm lies above the direct gap, so the index there is the real part of a complex one, which we haven't tested and which can change fast with the wavelength. The mean index rises by 0.9286 from 656 to 486 nm, for an Abbe number of 1.8, which doesn't count, since the crystal absorbs at or near those wavelengths.", "Sunlight (AM1.5G) offers 18.7 mA/cm² above the band gap of 1.83 eV, of which a film 500 nm thick on a mirror, with no reflection at its front, absorbs 10.0. With only the radiative loss of a perfect absorber with that gap, a film's efficiency would be 14.0%."]}, "run_times": {"this_property": ["HSE06 single point with band energies (16 atoms, 20 k-points, bands at 4 k-points, spin-polarised): 74 s on 32 vCPUs (Intel Xeon).", "r²SCAN+rVV10 single point with independent-particle optics (16 atoms, 80 k-points, 20-point k-mesh for the optics, 235 bands, k·p interpolation between the k-points, spin-polarised): 4.3 min on 16 vCPUs (Intel Xeon).", "r²SCAN+rVV10 single point with independent-particle optics (16 atoms, 80 k-points, 1 k-point for the optics, 39 empty bands, spin-polarised): 2.2 min on 16 vCPUs (Intel Xeon).", "Together these used 2.4 vCPU-hours."]}}